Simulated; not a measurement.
{"formula": "Co4AsP3", "space_group": "Pm", "property": "Bader charges", "method": {"name": "r²SCAN, with Bader's analysis of the density", "program": "our DFT code", "known_error": "In our tests on over 100 crystals, our DFT code's and VASP's mean charges of an element differed by 0.01 e in the median, and by about 0.3 e at most, in perchlorates, where our DFT code's match a calculation with all the electrons."}, "notes": ["Sites are numbered by element in the order of the structure's list, and are given only where an element's atoms differ by 0.05 e or more.", "A Bader charge is not an oxidation state: in a salt it's usually smaller, and in an alloy it also counts how the atoms share the space.", "Our own script averages the atoms' charges, and gives any maximum of the density on a bond between two like atoms of a non-metal or metalloid to those atoms.", "Electrons between the atoms, as in an electride, count as an atom's unless the density has a maximum there.", "The remaining notes are on the crystal's structure and ground state.", "r²SCAN puts the magnetic metals Cr, Fe and Co too low in energy beside many of their compounds, so one that has been made can seem unstable, most of all where that element is among its competing phases."], "caution": "The crystal's structure or ground state is in some doubt; see the notes after the results.", "values": {"mean_charges_e": {"Co": 0.23, "As": -0.11, "P": -0.27}, "charges_of_unlike_sites_e": {"P1": -0.24, "P2": -0.31, "P3": -0.27}, "mean_basin_volumes_Å3": {"Co": 9.7, "As": 14.7, "P": 13.6}}, "structure": {"cell": {"a": 5.063, "b": 3.306, "c": 5.638, "beta": 90.12}, "sites": [["Co", "1a", 0, 0, 0], ["Co", "1a", 0.4925, 0, 0.0872], ["Co", "1b", -0.0015, 0.5, 0.6137], ["Co", "1b", 0.4841, 0.5, 0.5094], ["As", "1a", 0.8015, 0, 0.3855], ["P", "1a", 0.3, 0, 0.7209], ["P", "1b", 0.1965, 0.5, 0.2153], ["P", "1b", 0.6913, 0.5, 0.8827]], "relaxed_in": "r²SCAN", "starting_structure": "a calculated one from the Open Quantum Materials Database"}, "ground_state": {"method": "r²SCAN", "program": "our DFT code", "energy_above_hull_meV_per_atom": 43, "magnetic_order": "ferromagnetic"}, "notes_on_the_results": {"notes": ["The remaining notes are on the crystal's structure and ground state.", "DFT often gives a metal weak moments that the real one lacks, so this one's may not be real."]}, "run_times": {"this_property": ["Our DFT code, r²SCAN single point with Bader charges (8 atoms, 1,024 k-points, spin-polarised): 84 s on 16 vCPUs (AMD EPYC)."]}}